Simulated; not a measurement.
{"formula": "MgZn3Se4", "space_group": "P-43m", "property": "phonon-limited carrier mobility", "of": {"carriers": "electrons"}, "method": {"name": "Iterated Boltzmann equation with all phonons and electron–phonon matrix elements in PBEsol at the structure given, dipoles and quadrupoles included, on bands that our own script fitted to HSE06's, without spin–orbit coupling", "program": "ABINIT 10.8.3, and our DFT code for HSE06's bands", "known_error": "It leaves out defects, dopants and two-phonon scattering, and in our tests on ten mobilities it gave 0.7 to 3.2 times the measured value, and typically 1.7 times."}, "notes": ["The mobility is the ordered model's. Order can split the bands' edges, and scattering by disorder is left out, so the disordered alloy's may be several times lower.", "The remaining notes are on the crystal's structure and ground state.", "The gap in r²SCAN is typically 20 to 30% too narrow, by our tests."], "structure": {"cell": {"a": 5.738}, "sites": [["Mg", "1a", 0, 0, 0], ["Zn", "3c", 0, 0.5, 0.5], ["Se", "4e", 0.2562, 0.2562, 0.2562]], "relaxed_in": "r²SCAN", "starting_structure": "an ordered model of a disordered alloy, made by putting other elements into a structure from the Materials Project or the Crystallography Open Database and relaxing it with the learned potential PET-OMat"}, "values": {"drift_mobility_300K_cm2_per_V_s": 570, "weighted_mobility_300K_cm2_per_V_s": 34, "diffusion_coefficient_300K_cm2_per_s": 15, "momentum_relaxation_time_300K_fs": 52, "acoustic_branches_share_of_resistance_to_nearest_5_percent": 0, "conductivity_mass_300K_in_electron_masses": 0.16, "density_of_states_mass_of_all_valleys_300K_in_electron_masses": 0.15, "effective_density_of_states_300K_1e19_per_cm3": 0.15, "modelled_seebeck_coefficient_at_1e18_per_cm3_300K_microvolt_per_K": -220, "modelled_highest_power_factor_300K_microwatt_per_cm_K2": 4.5, "electronic_permittivity": 5.5, "static_permittivity": 8.6, "highest_phonon_energy_meV": 39}, "ground_state": {"method": "r²SCAN", "program": "our DFT code", "energy_above_hull_meV_per_atom": 14, "magnetic_order": "none"}, "notes_on_the_results": {"notes": ["The electrons lie in one valley at Γ.", "The permittivities are PBEsol's, with its gap widened by 1.21 eV, as much as HSE06 widens it between PBEsol's edges. 1/ε∞ − 1/ε₀, together with the polar phonons' energy, sets how strongly those of long wavelength scatter. At shorter wavelengths the scattering keeps more of PBEsol's own screening.", "The Seebeck coefficient and the power factor are from a model with these carriers alone, in which the conductivity is a power of the energy, fitted to the Boltzmann equation's solution. The power factor is the highest within the doping that the model covers, at about 2 × 10¹⁸ per cm³. The model leaves out scattering by dopants, screening by their carriers, and phonon drag. In our tests on 19 samples of seven crystals, within the doping that it covers, the model gave 0.3 to 1.4 times the measured Seebeck coefficients, and typically 0.8 times. It gave 1.2 to 6 times four measured power factors.", "With PBEsol's own bands (conductivity mass 0.12 mₑ) and electronic permittivity (6.6), the mobility would be about 1.9 times as high. With a third as many wavevectors for the carriers, the mobility is 4% higher."]}, "run_times": {"this_property": ["ABINIT, PBEsol search for band valleys with its ground state (8 atoms): 5.7 min on 32 vCPUs (AMD EPYC).", "ABINIT, PBEsol DFPT electron–phonon coupling with its ground state and iterative Boltzmann mobilities (8 atoms, 3×3×3 q-mesh, k-meshes up to 82×82×82 near the band edge): 44 min on 60 vCPUs (Intel Xeon)."]}}